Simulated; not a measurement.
{"formula": "Rb3La3ZrSe8", "space_group": "R-3m", "property": "band gap", "method": {"name": "HSE06, without phonons or spin–orbit coupling, but for the values that name the coupling", "program": "dft", "known_error": "In our tests on 150 semiconductors to which it gave 1 to 4 eV, HSE06 missed the measured gap by 0.3 eV on average, and was up to about 1 eV too narrow in ionic ones."}, "notes": ["The change that spin–orbit coupling makes to the gap is from HSE06 made self-consistent with it.", "In our tests on 16 gaps under 4 eV, HSE06 with the coupling was 0.2 eV narrower than measured on average, and it can be 1 eV narrower in an ionic crystal."], "structure": {"cell": {"a": 8.611, "c": 24.04}, "sites": [["Rb", "9d", 0.5, 0, 0.5], ["La", "9e", 0.5, 0, 0], ["Zr", "3a", 0, 0, 0], ["Se", "6c", 0, 0, 0.2645], ["Se", "18h", 0.1524, 0.8476, 0.0638]], "relaxed_in": "r²SCAN+rVV10", "starting_structure": "a calculated one from the Alexandria database"}, "values": {"band_gap_eV": 2.46, "gap_type": "direct", "valence_top_at": "Γ", "conduction_bottom_at": "Γ", "least_direct_gap_eV": 2.46, "band_gap_with_spin_orbit_eV": 2.3, "least_direct_gap_with_spin_orbit_eV": 2.3}, "ground_state": {"method": "r²SCAN+rVV10", "program": "dft", "energy_above_hull_meV_per_atom": 31, "band_gap_eV": 2.03, "magnetic_order": "none"}, "run_times": {"this_property": ["HSE06 single point with band energies, 2 runs (15 atoms): 36 s (16 k-points, bands at 2 k-points) and 50 s (25 k-points, bands at 3 k-points) on 16 vCPUs (Intel Xeon).", "r²SCAN+SOC single point with band energies (15 atoms, 16 k-points, with a search for the band edges over many further k-points): 11 s on 16 vCPUs (AMD EPYC).", "HSE06+SOC single point (15 atoms, 16 k-points): 92 s on 32 vCPUs (AMD EPYC).", "r²SCAN single point, 2 runs (15 atoms): 17 s (25 k-points) and 42 s (108 k-points) on 4 vCPUs (Intel Xeon).", "r²SCAN single point with band energies (15 atoms, 25 k-points, bands at 28 k-points): 10 s on 16 vCPUs (Intel Xeon).", "r²SCAN single point with band energies (15 atoms, 25 k-points, bands at 3 k-points): 21 s on 4 vCPUs (Intel Xeon).", "Together these used 83 vCPU-minutes."]}}